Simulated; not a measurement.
{"formula": "Y2ScCu4Si4", "space_group": "Immm", "property": "optical response and colour of a metal", "method": {"name": "r²SCAN", "program": "dft", "known_error": "In our tests on 21 metals, its reflectance near 633 nm missed the measured one by 4 percentage points in the median, but by 19 to 28 in copper, TiN and AuAl₂, and in an earlier test by 38 in VN."}, "notes": ["The spectrum is that of independent particles, without local fields or spin–orbit coupling. The free electrons' damping isn't calculated, but taken as 0.1 eV. The transitions between bands are smeared by 0.1 eV, and their lifetimes, which would smooth peaks and dips, are left out.", "A reflectance is a flat surface's at normal incidence, and the colour is that of its mirror reflection in daylight. They and ε are means over polarisations. The film is free-standing and has that mean ε, and the sunlight is AM1.5G. The sphere is far smaller than the wavelength, and a value for a range is a mean over photon energy.", "r²SCAN puts the filled d bands of Cu too high, so any transitions from them begin too low, in a true metal by some tenths of an eV.", "The lowest plasmon is taken as the first energy at which ε₁ rises through zero with an ε₂ under 2, or under 5 if that zero is sharp. The strongest peak of energy loss can lie far higher. Over 8 eV ε₁ often grazes zero, so the plasmon can be many eV wide, and another zero could have counted. Its energy hasn't been tested against measurement."], "values": {"unscreened_plasma_energy_of_free_electrons_eV": 3.16, "least_unscreened_plasma_energy_over_polarisations_eV": 2.37, "polarisation_of_plasmon_and_onset": "along a", "lowest_plasmon_eV": 15.96, "interband_onset_eV": null, "reflectance_percent": {"450 nm": 48, "550 nm": 47, "633 nm": 51, "650 nm": 52}, "permittivity_at_633_nm": {"ε1": 4.6, "ε2": 21}, "interband_ε2": {"0.5 eV": 36, "0.75 eV": 19, "1 eV": 17, "1.25 eV": 16, "1.5 eV": 21, "2 eV": 19, "3 eV": 15, "5 eV": 10}, "colour_CIELAB": {"L*": 75, "a*": 2, "b*": 0, "C*": 2}, "sunlight_absorbed_by_an_opaque_piece_percent": 50, "daylight_through_a_10_nm_film_percent": 25, "width_of_hyperbolic_range_eV": 0.0, "absorption_of_a_small_sphere_in_water_um2_per_um3": {"400 to 700 nm": 13, "700 to 1350 nm": 4.8}, "mean_interband_ε2_from_800_to_2500_nm": 20}, "structure": {"cell": {"a": 4.107, "b": 6.403, "c": 13.527}, "sites": [["Y", "4i", 0, 0, 0.37], ["Sc", "2b", 0, 0.5, 0.5], ["Cu", "8l", 0, 0.1903, 0.1686], ["Si", "4g", 0, 0.3084, 0], ["Si", "4j", 0.5, 0, 0.2128]], "relaxed_in": "r²SCAN", "starting_structure": "a calculated one from the Open Quantum Materials Database"}, "ground_state": {"method": "r²SCAN", "program": "dft", "energy_above_hull_meV_per_atom": 34, "magnetic_order": "none"}, "notes_on_the_results": {"notes": ["The free electrons' plasma energy is 3.16 eV (4.0 along a, 2.9 along b and 2.4 along c). The plasmon is given for light polarised along a, where the crystal conducts best. That polarisation's ε₁ first rises through zero at 1.00 eV, but with an ε₂ of 17 that is too damped to count as a plasmon. The lowest zero that is sharp, or has little loss, is the plasmon at 15.96 eV.", "Up to 8 eV, the mean ε₂ of the transitions between bands has a local peak of 23 at 1.7 eV. For light polarised along a, the ε₂ of the transitions between bands is already over 1 at 0.3 eV, the lowest energy that is looked at, so no onset is given. A clear window, in which it stays under 1 just above the plasmon, is looked for only where the plasmon lies under 5 eV.", "The absorption of a small sphere of it in water has no strong, clear peak between 0.5 and 5 eV, but rises to 51 μm² per μm³ by 5 eV. The sphere's plasmon needs ε₁ near −3.5 and a small ε₂.", "From 3.24 eV to 3.97 eV, ε₁ is negative for one polarisation and positive for another, and that is the widest of several such stretches. But to count as hyperbolic it has to be larger in size than ε₂ in both, and no such range is 0.05 eV wide. Within that stretch it comes nearest at 3.76 eV, where ε is 1.6 + 13i along a, −2.0 + 11i along b and 2.4 + 13i along c."]}, "run_times": {"this_property": ["r²SCAN single point with independent-particle optics (11 atoms, 432 k-points, 132 bands, k·p interpolation between the k-points): 2.0 min on 4 vCPUs (AMD EPYC)."]}}